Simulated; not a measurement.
{"formula": "Cs3Rh2H9", "space_group": "P6_3/mmc", "property": "orbital make-up of the electronic states", "method": {"name": "r²SCAN, with Löwdin's projections of the states", "program": "our DFT code", "known_error": "In our tests on 61 crystals, our DFT code and VASP agreed within 0.05 eV on a centre and 1 point on a share nine times in ten, but another choice of orbitals often changes a share by 10 to 60% of itself, and typically moves a centre by 0.1 eV, or by 0.3 for an early metal's d and 0.7 for a metal's p."}, "notes": ["Our DFT code projects the states on free atoms' orbitals, made orthogonal by Löwdin's method, and our own script averages over energy, so counts and shares are approximate.", "A shell's centre is the mean energy of the middle 80% of its filled states, over all its element's atoms, and its marks are the means around their 10% and 90% points. Its count includes its share of the bonds, so a formally empty shell has one too.", "Energies are from the valence-band top, and states are counted down to −12 eV, or −17 for Cs 5p. A shell may have gaps between its marks, so its centre is a mean and needn't be a level. Weight in a distant band can pull a mark far out, and the centre too.", "The shares of the highest filled and the lowest empty state are means over any states that are degenerate with them. Those within 0.3 eV can differ, since a flatter band nearby can outweigh that state.", "The rest of the states lies in shells that aren't named, such as most elements' outer s, or in no orbital, as between the atoms. Most metals' empty p shells aren't projected on, so their neighbours' counts and shares take in part of that weight.", "The empty d shell of Cs isn't projected on, so the other atoms' shares take in part of that weight.", "These states are calculated without spin–orbit coupling, which would split Cs 5p.", "The remaining notes are on the crystal's structure and ground state.", "The gap in r²SCAN is typically 20 to 30% too narrow, by our tests."], "values": {"filled_shells": {"Cs 5p": {"electrons_per_atom": 6.0, "centre_eV": -8.05, "lower_mark_eV": -8.4, "upper_mark_eV": -7.6}, "Rh 4d": {"electrons_per_atom": 8.3, "centre_eV": -1.61, "lower_mark_eV": -4.7, "upper_mark_eV": -0.2}, "H 1s": {"electrons_per_atom": 1.2, "centre_eV": -2.76, "lower_mark_eV": -5.3, "upper_mark_eV": -1.3}}, "shares_within_0.3_eV_of_the_valence_band_top_percent": {"Rh 4d": 95, "the rest": 5}, "shares_within_0.3_eV_of_the_conduction_band_bottom_percent": {"Rh 4d": 34, "H 1s": 33, "the rest": 33}, "shares_of_the_highest_filled_state_percent": {"Rh 4d": 96, "the rest": 4}, "shares_of_the_lowest_empty_state_percent": {"Rh 4d": 34, "H 1s": 29, "the rest": 37}}, "structure": {"cell": {"a": 6.286, "c": 15.351}, "sites": [["Cs", "2b", 0, 0, 0.25], ["Cs", "4f", "1/3", "2/3", 0.0896], ["Rh", "4f", "1/3", "2/3", 0.6678], ["H", "6h", 0.5429, 0.0858, 0.25], ["H", "12k", 0.2226, 0.4452, 0.6003]], "relaxed_in": "r²SCAN", "starting_structure": "a calculated one from the Alexandria database"}, "ground_state": {"method": "r²SCAN", "program": "our DFT code", "energy_above_hull_meV_per_atom": 0, "magnetic_order": "none"}, "notes_on_the_results": {"notes": ["The highest energy at which Cs 5p holds most of the states is −7.74 eV, and the next band begins 1.95 eV above that."]}, "run_times": {"this_property": ["Our DFT code, r²SCAN single point with density of states (28 atoms, 75 k-points, 400-point k-mesh for the density of states): 21 s on 16 vCPUs (Intel Xeon)."]}}